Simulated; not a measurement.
{"formula": "Bi2Fe4O9", "space_group": "Pbam", "property": "relaxed structure and ground state", "method": {"name": "PBE", "program": "dft", "in_general": "The crystal is relaxed with density functional theory in a plane-wave PAW code, using PBE, a GGA functional, with spin. DFT starts from a learned potential's guess (PET-MAD or PET-OMat) where that lies near the starting structure, and from the starting structure too where the guess goes far. A few collinear magnetic orders are tried wherever a moment survives, and the relaxation keeps the starting symmetry unless such an order lowers it. All this is at 0 K, for perfectly ordered crystals, without zero-point energy, spin–orbit coupling, a Hubbard U or long-range dispersion forces.", "caveats": ["Spin–orbit coupling, which is left out, may narrow or close this gap. In our tests on 266 insulators with bismuth, pooled over methods from PBE and r²SCAN to hybrids and G₀W₀, it took 0.45 eV off the gap in the median, and up to 1.7."]}, "structure": {"cell": {"a": 8.045, "b": 8.593, "c": 6.06}, "sites": [["Bi", "4g", 0.1854, 0.317, 0], ["Fe", "4e", 0, 0, 0.2628], ["Fe", "4h", 0.1462, 0.6584, 0.5], ["O", "2d", 0, 0.5, 0.5], ["O", "4g", 0.1526, 0.0624, 0], ["O", "4h", 0.141, 0.0849, 0.5], ["O", "8i", 0.1213, 0.7893, 0.2456]], "relaxed_in": "PBE", "starting_structure": "a measured one from the Crystallography Open Database", "before_relaxation": {"space_group": "Pbam", "cell": {"a": 7.905, "b": 8.428, "c": 6.005}, "sites": [["Bi", "4g", 0.1761, 0.3285, 0], ["Fe", "4e", 0, 0, 0.257], ["Fe", "4h", 0.149, 0.666, 0.5], ["O", "2d", 0, 0.5, 0.5], ["O", "4g", 0.143, 0.085, 0], ["O", "4h", 0.137, 0.082, 0.5], ["O", "8i", 0.127, 0.802, 0.243]]}}, "values": {"volume_Å3_per_atom": 13.96, "density_g_per_cm3": 6.23, "formation_energy_eV_per_atom": -1.255, "band_gap_eV": 0.73, "least_direct_gap_eV": 0.74, "magnetic_order": "antiferromagnetic", "net_spin_moment_μB_per_formula_unit": 0.0, "largest_atomic_spin_moment_μB": 3.55}, "measured": ["Measured at an unlisted temperature: a = 7.905 Å, b = 8.428 Å and c = 6.005 Å (Niizeki and Wachi, Zeitschrift für Kristallographie 127, 173, 1968; COD 9008148). The relaxed volume is 4.7% larger. In the measured cell, the relaxed fractional coordinates put every atom within 0.21 Å of its measured place."], "notes_on_the_results": {"notes": ["Relaxed Bi₂Fe₄O₉: space group Pbam, 30 atoms in the primitive cell, 13.96 Å³ per atom, 6.23 g/cm³", "Neighbours: Bi has 6 O (3 at 2.17 to 2.20, 1 at 2.48 and 2 at 3.02 Å). Fe1 has 6 O (2 at 1.97, 2 at 2.06 and 2 at 2.08 Å) [FeO₆ octahedron, angles 80 to 97°]. Fe2 has 4 O (1 at 1.80, 1 at 1.83 and 2 at 1.92 Å) [FeO₄ tetrahedron]. O1 has 2 Fe at 1.80 Å (180° apart). O2 has 2 Fe at 2.08 Å and 2 Bi at 2.20 and 2.48 Å. O3 has 3 Fe (1 at 1.83 and 2 at 1.97 Å). O4 has 2 Fe at 1.92 and 2.06 Å and 2 Bi at 2.17 and 3.02 Å. The shortest Fe–Fe distance is 2.87 Å and Bi–Fe 3.38 Å.", "DFT ends in this structure both from the starting structure and from a learned potential's guess.", "Formation energy: −1.255 eV per atom, from rhombohedral Bi (space group R-3m), ferromagnetic bcc Fe (space group Im-3m) and O₂ molecules.", "Magnetism: antiferromagnetic, with no net moment. Spins are parallel out to 2.87 Å, and opposed in all of the Fe1–Fe1 pairs at 3.18 Å and in 3/4 of the Fe1–Fe2 pairs at 3.47 Å. The pairs that O bridges at over 140° are Fe–O–Fe at 3.60 Å (180°), all opposed. The moments within atomic spheres, whose radii are about 0.4 of each atom's shortest bond and so grow with it, are Fe1 ±3.55; Fe2 ±3.23 and ±3.12; O3 ±0.06; O4 ±0.17 and 0.00 μB.", "This is the lowest state found from 46 collinear starts. On the structure relaxed from parallel spins, rougher runs with fewer k-points give the states these energies in meV per Fe, by the share of pairs that are opposed: this order (none of Fe1–Fe1 at 2.79 Å, all at 3.19 Å, half of Fe1–Fe2 at 3.46 Å, all at 3.51 Å, all of Fe2–Fe2 at 3.69 Å and half at 4.38 Å), −372; none of Fe1–Fe1 at 2.79 Å, all at 3.19 Å, all of Fe1–Fe2 at 3.46 Å, all at 3.51 Å, none of Fe2–Fe2 at 3.69 Å and none at 4.38 Å, −321; none of Fe1–Fe1 at 2.79 Å, none at 3.19 Å, all of Fe1–Fe2 at 3.46 Å, all at 3.51 Å, none of Fe2–Fe2 at 3.69 Å and none at 4.38 Å, −301; parallel, 0. With each relaxed and with the full k-points, this state lies 427 meV per Fe below parallel spins. The list leaves out further states, from −292 up. In the list, the state at 0 is a metal.", "This order shifts atoms by up to 0.06 Å, which is averaged out in the structure above. Before that averaging, Fe1 has 6 O at 1.97 to 2.13 Å.", "Band gap (PBE): 0.73 eV, indirect. The least direct gap is 0.74 eV. That is in the zone of the magnetic cell, which is twice as large as the crystal's primitive cell and folds its bands. Spin–orbit coupling, which is left out, may narrow or close this gap. In our tests on 266 insulators with bismuth, pooled over methods from PBE and r²SCAN to hybrids and G₀W₀, it took 0.45 eV off the gap in the median, and up to 1.7."]}, "run_times": {"this_calculation": ["The learned potential PET-OMat, first guess at the structure, which DFT may not use (30 atoms): 10 s on 4 vCPUs (AMD EPYC).", "PBE single point, 30 runs (30 atoms): from 19 s (48 k-points, light settings) to 87 s (48 k-points, spin-polarised, light settings) on 4 vCPUs, summing to 22 min.", "PBE single point, 99 runs (spin-polarised): from 7 s (30 atoms, 54 k-points, light settings) to 2.2 min (60 atoms, 54 k-points) on 16 vCPUs, summing to 37 min.", "PBE relaxation, 16 runs (spin-polarised): from 14 s (30 atoms, 54 k-points, 6 steps) to 2.3 min (30 atoms, 120 k-points, 10 steps) on 16 vCPUs, summing to 12 min.", "PBE single point with band energies, 2 runs (60 atoms, 54 k-points, spin-polarised): 73 s (bands at 14 k-points) and 2.1 min (bands at 55 k-points) on 16 vCPUs (AMD EPYC).", "Together these used 15 vCPU-hours."]}}